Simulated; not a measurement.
{"material": "amorphous SiO₂/largely crystalline HfO₂ with an oxide layer of 75% Gd and 25% Lu", "family": "dipole layers between amorphous silica and largely crystalline hafnia", "design": {"dopant": "Gd", "codopant": "Lu", "share": 25}, "added_cations_1e14_per_cm2": {"Gd": 5.44, "Lu": 1.81}, "method": "Learned potentials made this structure. NEP89 quenched the two films, and PET-MAD relaxed them, and then, with every mass set to 25 u, melted the middle of the stack at 5000 K, held it at 3200 K for 4.5 ps, cooled it to 1400 K in 9 ps and then to 100 K, and relaxed it. r²SCAN in VASP at 420 eV (PAW, Γ point, dipole correction) then relaxed it for up to 12 steps, towards 0.12 eV/Å. Atoms tagged 0 stayed where the potentials put them, and those tagged 2 moved as one body. A threshold shift is the vacuum step of a blank, which is the same stack with a layer of HfO₂, less this stack's. The learned potential is poor for open 4f shells, so it melted Y in place of Gd, and only the DFT relaxation tells the two apart. There Gd is trivalent, with its 4f electrons held in the core, so their levels are left out of the gap. Our DFT code has no PAW file of Eu, Gd or Yb with 4f in the core, so VASP calculated these cells. The undoped ones are our DFT code's.", "check_against_measurements": "This method missed its check: for six elements, differences between mean shifts were 0.32 V off, where 0.25 was allowed and predicting no change gives 0.44. That supports a large change's direction, and not its size. The other quantities are unchecked. Measured with Gd alone, in other stacks: about −0.35 V from a cap of unknown dose, though +0.11 V without the gate's silicon overlayer (Caraveo-Frescas et al., Applied Physics Letters, 2012). No measured shift was compared for Lu.", "limits": "There is no silicon channel, gate metal or fixed charge, and the layer was put at the interface by hand. The potentials have no explicit long-range electrostatics. PET-MAD's energies favour large dipoles more than r²SCAN's do, so it probably exaggerates differences between layers. The slab's free faces can set its gap. The melt's height is fixed by an assumed volume for each oxide, which the added thickness mostly repeats.", "note": "This is one small glass. Its step scatters from glass to glass by 0.6 to 1.2 V, depending on the layer, so only the mean of many is a prediction. A state's shares are of its weight inside VASP's PAW spheres, and another division would give other shares.", "zero_of_the_shifts": "The blank only adds HfO₂ to HfO₂, which should shift nothing, yet its vacuum step lies 0.26 ± 0.05 V from that of the stack with no layer, for an unknown cause. So the zero of these shifts is unsure by about that much, and those from the blank were mostly more negative than the measured ones.", "threshold_shift_of_all_cells_V": {"mean": -0.464, "standard_error": 0.085, "cells": 128, "mean_from_the_stack_with_no_layer": -0.2}, "r2SCAN": {"vacuum_step_hafnia_less_silica_eV": -0.412, "slab_gap_eV": 4.246, "highest_filled_state_shares": {"O": 0.93, "Si": 0.0, "Hf": 0.06, "Lu": 0.01, "Gd": 0.01}, "lowest_empty_state_shares": {"O": 0.31, "Si": 0.08, "Hf": 0.21, "Lu": 0.02, "Gd": 0.38}, "threshold_shift_V": -0.877, "largest_force_left_eV_per_angstrom": 0.145, "dopants": {"Gd": {"effective_coordination_number": 4.87, "oxygen_bond_angstrom": 2.268, "share_of_its_oxygens_on_Si": 0.43, "share_of_its_oxygens_on_Hf": 0.52}, "Lu": {"effective_coordination_number": 6.05, "oxygen_bond_angstrom": 2.243, "share_of_its_oxygens_on_Si": 0.18, "share_of_its_oxygens_on_Hf": 0.73}}, "Si_O_Si_bridges": 44, "oxygens_on_one_Si": 8, "O_O_bonds": 0}, "structure_from_the_learned_potentials": {"cell_angstrom": [10.5, 10.5, 29.0], "elements": "O O O Si O Si Si Si Si O O O Si O O Si O O Si O Si O O Si O Si O Si O Si O O O O O Si O O Si O Si O O O O O O Si O O O O O O O Si O Si Si Si Si O Si O O O O O Si O O O O Hf O Hf Hf O O O O O O O O O Hf Hf O O O Hf O Hf O O O O Hf O Hf O O O Hf O Hf Hf O O O O Hf Hf Hf O Hf Hf O Hf O O O Hf Hf Hf O O O Hf O Hf O O O O O O O O Hf O O O O Lu O O O Lu O Gd O O O Gd Gd O O Gd O Gd O Gd", "tags": "10100111100101111100001100001000111111010101001000010001111010110101010022122122122221112121112222212211211121221221111211112212122111212111122211111111111111111111", "positions_angstrom": [[2.569, 5.03, 10.359], [8.64, 5.703, 7.474], [2.195, 9.787, 9.139], [5.654, 4.928, 6.665], [6.681, 10.021, 8.774], [5.347, 0.362, 8.575], [0.014, 5.313, 13.211], [2.734, 5.511, 11.921], [1.46, 4.72, 9.194], [6.353, 4.644, 8.111], [8.553, 8.902, 7.356], [0.766, 2.634, 12.124], [1.719, 0.686, 8.455], [3.769, 1.662, 15.033], [8.43, 7.638, 12.69], [9.098, 0.489, 10.914], [4.724, 0.739, 10.074], [8.946, 2.105, 10.957], [2.967, 1.622, 5.886], [2.766, 3.223, 5.575], [8.082, 9.222, 8.853], [2.188, 3.916, 7.944], [8.015, 8.06, 9.982], [1.233, 1.383, 11.295], [8.873, 7.211, 5.327], [7.969, 4.474, 8.321], [9.904, 9.843, 5.315], [2.728, 4.519, 6.529], [9.444, 4.64, 12.172], [0.227, 0.651, 5.856], [0.451, 7.987, 6.697], [4.494, 1.259, 5.393], [3.207, 4.43, 13.004], [9.127, 10.364, 9.43], [8.239, 4.374, 9.897], [3.398, 8.796, 8.648], [1.36, 1.609, 9.711], [6.071, 8.026, 11.734], [8.563, 2.838, 5.933], [2.71, 1.102, 11.933], [8.208, 5.837, 5.904], [6.251, 0.745, 15.086], [2.876, 1.287, 7.48], [0.841, 1.962, 15.529], [8.455, 3.114, 7.547], [5.592, 3.574, 5.799], [1.226, 6.039, 12.354], [9.53, 8.482, 6.143], [0.432, 0.506, 7.472], [6.58, 5.996, 5.856], [1.726, 0.815, 5.194], [4.245, 8.118, 9.829], [4.114, 5.325, 6.79], [0.811, 6.047, 8.483], [7.326, 1.817, 5.518], [7.617, 8.4, 11.554], [3.99, 9.471, 12.017], [4.232, 0.524, 11.635], [4.502, 8.064, 11.413], [1.43, 6.865, 7.231], [5.273, 1.759, 14.303], [1.761, 5.754, 6.08], [9.424, 3.708, 10.818], [0.217, 3.945, 9.864], [8.563, 4.352, 5.248], [3.714, 6.808, 12.016], [5.712, 1.647, 7.632], [4.406, 9.755, 7.824], [5.797, 2.002, 6.061], [8.049, 10.029, 11.733], [2.737, 7.598, 7.861], [9.898, 2.016, 5.552], [8.248, 3.105, 21.992], [9.722, 10.104, 23.377], [4.173, 3.328, 17.674], [9.724, 3.104, 23.377], [1.884, 8.354, 22.274], [6.552, 7.004, 18.194], [0.518, 4.852, 23.745], [2.998, 6.604, 21.989], [9.394, 3.312, 18.337], [5.719, 6.606, 21.796], [8.577, 1.356, 23.806], [3.325, 4.854, 23.804], [8.246, 6.608, 21.993], [1.416, 6.428, 17.907], [5.422, 3.02, 19.552], [0.932, 10.137, 19.633], [0.517, 8.355, 23.748], [3.803, 6.89, 15.405], [5.718, 10.105, 21.796], [5.581, 9.883, 19.55], [9.836, 1.063, 19.55], [0.476, 6.821, 19.613], [0.471, 3.104, 21.789], [5.766, 1.354, 23.752], [3.0, 3.105, 21.989], [8.577, 8.357, 23.806], [4.472, 3.103, 23.379], [6.786, 2.959, 18.044], [7.135, 1.356, 22.281], [3.324, 1.355, 23.802], [4.535, 8.262, 19.866], [0.499, 4.216, 14.283], [7.136, 4.856, 22.279], [9.264, 5.065, 16.285], [5.244, 6.412, 19.723], [8.236, 8.166, 18.582], [0.468, 10.103, 21.79], [6.711, 4.827, 19.992], [0.469, 6.605, 21.791], [8.578, 4.857, 23.805], [7.577, 9.996, 15.806], [7.133, 8.356, 22.282], [1.887, 4.853, 22.274], [8.76, 8.229, 16.601], [2.762, 4.75, 18.349], [0.3, 3.725, 16.369], [9.11, 6.34, 19.045], [4.468, 10.104, 23.38], [4.101, 4.656, 19.938], [1.461, 3.124, 18.041], [1.347, 4.854, 20.033], [5.135, 7.665, 16.666], [1.886, 1.355, 22.273], [9.722, 6.605, 23.377], [8.862, 0.885, 16.723], [5.766, 4.854, 23.75], [5.701, 3.286, 14.405], [4.469, 6.603, 23.38], [5.721, 3.104, 21.795], [8.155, 1.514, 18.489], [2.184, 4.638, 16.155], [1.672, 10.444, 17.781], [3.324, 8.354, 23.802], [7.13, 8.553, 20.225], [0.517, 1.356, 23.745], [4.185, 6.172, 17.886], [1.75, 8.346, 20.198], [6.914, 1.381, 20.143], [0.384, 2.867, 19.701], [2.996, 10.105, 21.99], [8.246, 10.106, 21.993], [5.765, 8.354, 23.755], [6.465, 5.66, 16.063], [7.802, 4.909, 17.922], [9.109, 9.91, 14.519], [7.202, 10.054, 18.084], [5.142, 1.28, 12.712], [8.109, 6.728, 15.166], [10.148, 6.596, 14.178], [3.558, 1.028, 17.288], [6.51, 8.31, 15.342], [4.524, 1.141, 19.254], [1.171, 8.855, 14.894], [2.123, 2.736, 13.826], [0.242, 10.463, 16.079], [4.662, 9.496, 17.418], [10.061, 8.746, 19.109], [4.619, 4.615, 15.648], [1.771, 1.441, 20.192], [10.293, 8.731, 13.237], [0.124, 0.144, 11.587], [1.681, 6.883, 15.724]]}, "structure_after_r2SCAN": {"cell_angstrom": [10.5, 10.5, 29.0], "elements": "O O O Si O Si Si Si Si O O O Si O O Si O O Si O Si O O Si O Si O Si O Si O O O O O Si O O Si O Si O O O O O O Si O O O O O O O Si O Si Si Si Si O Si O O O O O Si O O O O Hf O Hf Hf O O O O O O O O O Hf Hf O O O Hf O Hf O O O O Hf O Hf O O O Hf O Hf Hf O O O O Hf Hf Hf O Hf Hf O Hf O O O Hf Hf Hf O O O Hf O Hf O O O O O O O O Hf O O O O Lu O O O Lu O Gd O O O Gd Gd O O Gd O Gd O Gd", "tags": "10100111100101111100001100001000111111010101001000010001111010110101010022122122122221112121112222212211211121221221111211112212122111212111122211111111111111111111", "positions_angstrom": [[2.649, 5.02, 10.284], [8.64, 5.703, 7.474], [2.216, 9.788, 9.125], [5.654, 4.928, 6.665], [6.681, 10.021, 8.774], [5.344, 0.348, 8.538], [0.096, 5.322, 13.124], [2.816, 5.525, 11.833], [1.478, 4.724, 9.186], [6.353, 4.644, 8.111], [8.553, 8.902, 7.356], [0.8, 2.694, 12.095], [1.719, 0.686, 8.455], [3.989, 1.721, 14.92], [8.445, 7.664, 12.686], [9.112, 0.521, 10.884], [4.684, 0.738, 9.997], [8.96, 2.132, 10.932], [2.967, 1.622, 5.886], [2.766, 3.223, 5.575], [8.082, 9.222, 8.853], [2.188, 3.916, 7.944], [8.035, 8.066, 9.987], [1.252, 1.443, 11.264], [8.873, 7.211, 5.327], [7.969, 4.474, 8.321], [9.904, 9.843, 5.315], [2.728, 4.519, 6.529], [9.462, 4.664, 12.153], [0.227, 0.651, 5.856], [0.451, 7.987, 6.697], [4.494, 1.259, 5.393], [3.347, 4.495, 12.927], [9.13, 10.377, 9.406], [8.249, 4.39, 9.889], [3.422, 8.805, 8.609], [1.378, 1.646, 9.679], [6.082, 8.109, 11.725], [8.563, 2.838, 5.933], [2.738, 1.156, 11.881], [8.208, 5.837, 5.904], [6.465, 0.785, 14.856], [2.876, 1.287, 7.48], [1.021, 2.006, 15.465], [8.455, 3.114, 7.547], [5.592, 3.574, 5.799], [1.286, 6.008, 12.215], [9.53, 8.482, 6.143], [0.432, 0.506, 7.472], [6.58, 5.996, 5.856], [1.726, 0.815, 5.194], [4.319, 8.159, 9.768], [4.114, 5.325, 6.79], [0.811, 6.047, 8.483], [7.326, 1.817, 5.518], [7.634, 8.435, 11.558], [3.952, 9.5, 11.947], [4.235, 0.544, 11.561], [4.528, 8.112, 11.361], [1.43, 6.865, 7.231], [5.454, 1.796, 14.13], [1.761, 5.754, 6.08], [9.438, 3.728, 10.809], [0.234, 3.968, 9.861], [8.563, 4.352, 5.248], [3.729, 6.859, 11.928], [5.712, 1.647, 7.632], [4.414, 9.753, 7.75], [5.797, 2.002, 6.061], [8.067, 10.059, 11.696], [2.737, 7.598, 7.861], [9.898, 2.016, 5.552], [8.47, 3.17, 21.757], [9.944, 10.169, 23.142], [4.438, 3.426, 17.522], [9.946, 3.169, 23.142], [2.107, 8.419, 22.039], [6.778, 7.076, 17.964], [0.74, 4.917, 23.509], [3.22, 6.669, 21.754], [9.662, 3.374, 18.102], [5.941, 6.671, 21.56], [8.799, 1.42, 23.57], [3.548, 4.919, 23.568], [8.468, 6.672, 21.758], [1.634, 6.456, 17.704], [5.671, 3.106, 19.343], [1.118, 10.18, 19.442], [0.739, 8.42, 23.512], [4.013, 6.972, 15.236], [5.94, 10.169, 21.561], [5.804, 9.962, 19.336], [10.058, 1.13, 19.309], [0.685, 6.876, 19.397], [0.693, 3.168, 21.554], [5.988, 1.419, 23.517], [3.222, 3.169, 21.754], [8.799, 8.421, 23.571], [4.694, 3.168, 23.144], [7.043, 3.038, 17.834], [7.357, 1.42, 22.046], [3.547, 1.42, 23.567], [4.778, 8.331, 19.638], [0.637, 4.275, 14.21], [7.359, 4.92, 22.044], [9.512, 5.178, 16.153], [5.491, 6.489, 19.514], [8.446, 8.227, 18.376], [0.691, 10.168, 21.555], [6.949, 4.905, 19.765], [0.691, 6.67, 21.555], [8.8, 4.922, 23.569], [7.762, 10.059, 15.62], [7.355, 8.42, 22.047], [2.109, 4.917, 22.039], [8.981, 8.338, 16.407], [3.01, 4.824, 18.177], [0.49, 3.776, 16.278], [9.321, 6.415, 18.832], [4.691, 10.169, 23.145], [4.34, 4.744, 19.754], [1.743, 3.168, 17.881], [1.573, 4.921, 19.824], [5.306, 7.768, 16.522], [2.108, 1.42, 22.038], [9.944, 6.67, 23.142], [9.016, 0.967, 16.488], [5.988, 4.918, 23.514], [5.893, 3.321, 14.15], [4.692, 6.668, 23.144], [5.943, 3.168, 21.56], [8.376, 1.579, 18.271], [2.417, 4.632, 15.978], [1.861, 10.465, 17.613], [3.546, 8.419, 23.566], [7.347, 8.609, 20.002], [0.739, 1.42, 23.51], [4.407, 6.249, 17.701], [1.947, 8.396, 19.973], [7.164, 1.463, 19.925], [0.623, 2.911, 19.495], [3.219, 10.169, 21.754], [8.468, 10.17, 21.758], [5.987, 8.419, 23.519], [6.736, 5.671, 15.894], [8.033, 4.978, 17.715], [9.262, 9.942, 14.312], [7.426, 10.126, 17.892], [5.224, 1.283, 12.565], [8.277, 6.823, 15.005], [10.264, 6.643, 14.026], [3.692, 1.155, 17.171], [6.698, 8.363, 15.214], [4.773, 1.236, 19.098], [1.344, 8.875, 14.665], [2.285, 2.777, 13.769], [0.405, 10.446, 15.932], [4.877, 9.603, 17.248], [10.27, 8.804, 18.881], [4.857, 4.678, 15.452], [1.983, 1.485, 19.969], [10.446, 8.745, 13.035], [0.155, 0.197, 11.514], [1.865, 6.856, 15.495]]}, "run_times": ["melt and quench of 2 cells with the learned potential PET-MAD, 64 runs (164 atoms): 1,991 to 5,593 s each on 4 vCPUs (AMD EPYC, Intel Xeon).", "r²SCAN relaxation in VASP, 128 runs (164 atoms): 2,190 to 6,919 s each on 16 vCPUs (AMD EPYC, Intel Xeon).", "a step, with no result as it stopped with an error, 8 runs: 3,705 to 4,633 s each on 16 vCPUs (AMD EPYC, Intel Xeon)."]}